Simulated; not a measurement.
{"formula": "Sr2CaSbO6", "space_group": "P2_1/c", "property": "magnetic ground state among collinear orders", "method": {"name": "r²SCAN", "program": "dft", "known_error": "On oxides and halides that come out as metals without a U in our tests, it told rightly whether a magnet has a net moment or is an antiferromagnet in 25 of 44, and gave moments to 32 of 38 that have no magnetic order. Its competing phases and elements may have used any of our builds. Put on one zero, their energies agreed within 0.13 meV per atom in nine of ten, but about one magnetic run in fifty ended in another state."}, "notes": ["The moments are spins alone, and a site's is that within a sphere whose radius is about 0.4 of its atom's shortest bond.", "A label such as O1 counts that element's sites, in the structure's order.", "The values with spin–orbit coupling rest on a further run, with no atom moved and the spins started along c. All the others leave it out.", "r²SCAN can give a metal moments that are too large, or that the real one lacks, and can choose the wrong order."], "caution": "Some of these results are doubtful; see the notes after them.", "structure": {"cell": {"a": 5.819, "b": 5.956, "c": 10.132, "beta": 125.3}, "sites": [["Sr", "4e", 0.2603, 0.0445, 0.7474], ["Ca", "2a", 0, 0, 0], ["Sb", "2d", 0.5, 0, 0.5], ["O", "4e", 0.1824, 0.0303, 0.2693], ["O", "4e", 0.2696, 0.6934, 0.0407], ["O", "4e", 0.3607, 0.2321, 0.0503]], "relaxed_in": "r²SCAN", "starting_structure": "a calculated one from the Materials Project"}, "values": {"magnetic_order": "ferromagnetic", "kind_of_order_is_decided_in_this_method": true, "net_moment_μB_per_formula_unit": 1.0, "magnetisation_T": 0.081, "site_moments_μB": {"O1": 0.18, "O2": 0.1, "O3": 0.2}, "spin_polarisation_at_fermi_level_percent": -100, "whole_band_gap_of_the_insulating_spin_eV": 4.94, "with_spin_orbit": {"sizes_of_spin_moments_μB": {"O": 0.16}, "net_spin_moment_μB_per_formula_unit": 1.0}, "without_it_on_the_same_k_points": {"sizes_of_spin_moments_μB": {"O": 0.16}, "net_spin_moment_μB_per_formula_unit": 1.0}, "list_of_orders": [{"order": "parallel spins", "energy_meV_per_magnetic_atom": 0}, {"order": "no moments", "energy_meV_per_magnetic_atom": 18.6}]}, "ground_state": {"method": "r²SCAN", "program": "dft", "energy_above_hull_meV_per_atom": 45}, "notes_on_the_results": {"notes": ["By their coarse meshes of k-points, the list's energies can be several meV off.", "The polarisation is averaged over about 0.1 eV, and is negative since it favours the minority spin.", "This is the lowest state found from seven collinear starts. The list's distances and energies, per O, are from rougher runs with fewer k-points, on the structure relaxed from parallel spins. With the full k-points, and relaxed only where that promised a gain, the best other state lies 18.5 meV per O higher.", "It is a half-metal, with its gap in the majority spin. The crystal's carriers and moments are those of holes in its anions' p bands. A functional without exact exchange spreads such holes too far, and so can a hybrid on the same symmetric structure. A real crystal would probably trap them, on single anions or in bonds between two, and not be a magnetic metal."]}}